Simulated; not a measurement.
{"formula": "Ni3AuN", "space_group": "Cmmm", "property": "orbital make-up of the electronic states", "method": {"name": "r²SCAN, with Löwdin's projections of the states", "program": "our DFT code", "known_error": "In our tests on 61 crystals, our DFT code and VASP agreed within 0.05 eV on a centre and 1 point on a share nine times in ten, but another choice of orbitals often changes a share by 10 to 60% of itself, and typically moves a centre by 0.1 eV, or by 0.3 for an early metal's d and 0.7 for a metal's p."}, "notes": ["Our DFT code projects the states on free atoms' orbitals, made orthogonal by Löwdin's method, and our own script averages over energy, so counts and shares are approximate.", "A shell's centre is the mean energy of the middle 80% of its filled states, over all its element's atoms, and its marks are the means around their 10% and 90% points. Its count includes its share of the bonds, so a formally empty shell has one too.", "What a shell has below the lowest energy that is counted, as in the 2s bands of N, O and F, is left out, so its count can be short.", "Energies are from the Fermi level, and states are counted down to −12 eV. A shell may have gaps between its marks, so its centre is a mean and needn't be a level. Weight in a distant band can pull a mark far out, and the centre too.", "Densities of states are of both spins, and are converged to about 5%, except beside narrow peaks and in dips. Those at the Fermi level are averaged over about 0.1 eV, so beside a steep edge they take in its tail.", "The rest of the states lies in shells that aren't named, such as most elements' outer s, or in no orbital, as between the atoms. Most metals' empty p shells aren't projected on, so their neighbours' counts and shares take in part of that weight.", "These states are calculated without spin–orbit coupling, which would split Au 5d."], "values": {"filled_shells": {"Ni 3d": {"electrons_per_atom": 8.7, "centre_eV": -1.73, "lower_mark_eV": -4.5, "upper_mark_eV": -0.5}, "Au 5d": {"electrons_per_atom": 9.7, "centre_eV": -4.5, "lower_mark_eV": -5.7, "upper_mark_eV": -1.9}, "N 2p": {"electrons_per_atom": 4.3, "centre_eV": -6.68, "lower_mark_eV": -8.1, "upper_mark_eV": -2.8}}, "states_at_the_fermi_level_per_eV_per_atom": 0.68, "mean_states_per_eV_per_atom_in_ranges_from_the_fermi_level": {"−1.5 to 0 eV": 1.87, "−0.3 to 0 eV": 0.85, "0 to 0.3 eV": 0.55, "0 to 1.5 eV": 0.39}, "shares_at_the_fermi_level_percent": {"Ni 3d": 74, "N 2p": 15, "Au 5d": 3, "the rest": 9}, "states_at_the_fermi_level_per_eV_per_atom_of_its_element": {"Ni 3d": 0.83, "Au 5d": 0.11, "N 2p": 0.5}}, "structure": {"cell": {"a": 5.395, "b": 11.012, "c": 3.737}, "sites": [["Ni", "4e", 0.25, 0.25, 0], ["Ni", "4g", 0.2334, 0, 0], ["Ni", "4j", 0, 0.1262, 0.5], ["Au", "4j", 0, 0.3738, 0.5], ["N", "4i", 0, 0.1304, 0]], "relaxed_in": "r²SCAN", "starting_structure": "a calculated one from the Alexandria database"}, "ground_state": {"method": "r²SCAN", "program": "our DFT code", "energy_above_hull_meV_per_atom": 46, "magnetic_order": "none"}, "notes_on_the_results": {"notes": ["Within 1.5 eV of the Fermi level the density of states, per eV and atom and averaged over about 0.1 eV, is highest (2.74) at −0.80 eV. It stays above half of that from −2.23 to −0.38 eV, which reaches beyond those 1.5 eV. Within 1.5 eV of the Fermi level it is lowest (0.19) at the upper end of that range.", "The remaining notes are on the crystal's structure and ground state.", "The crystal lies 46 meV per atom above another structure of this formula, one built by analogy with a form of Ni₃CuN, in space group Pm-3m."]}, "run_times": {"this_property": ["Our DFT code, r²SCAN single point with density of states (10 atoms, 640 k-points, 3,528-point k-mesh for the density of states): 47 s on 16 vCPUs (Intel Xeon)."]}}